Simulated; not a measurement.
{"formula": "Ru4ZnAl5", "space_group": "P4/mmm", "property": "optical response and colour of a metal", "method": {"name": "r²SCAN", "program": "dft", "known_error": "In our tests on 21 metals, its reflectance near 633 nm missed the measured one by 4 percentage points in the median, but by 19 to 28 in copper, TiN and AuAl₂, and in an earlier test by 38 in VN."}, "notes": ["The spectrum is that of independent particles, without local fields or spin–orbit coupling. The free electrons' damping isn't calculated, but taken as 0.1 eV. The transitions between bands are smeared by 0.1 eV, and their lifetimes, which would smooth peaks and dips, are left out.", "A reflectance is a flat surface's at normal incidence, and the colour is that of its mirror reflection in daylight. They and ε are means over polarisations. The film is free-standing and has that mean ε, and the sunlight is AM1.5G. The sphere is far smaller than the wavelength, and a value for a range is a mean over photon energy.", "The lowest plasmon is taken as the first energy at which ε₁ rises through zero with an ε₂ under 2, or under 5 if that zero is sharp. The strongest peak of energy loss can lie far higher. Over 8 eV ε₁ often grazes zero, so the plasmon can be many eV wide, and another zero could have counted. Its energy hasn't been tested against measurement."], "structure": {"cell": {"a": 3.053, "c": 14.488}, "sites": [["Ru", "2g", 0, 0, 0.193], ["Ru", "2g", 0, 0, 0.3984], ["Zn", "1a", 0, 0, 0], ["Al", "1d", 0.5, 0.5, 0.5], ["Al", "2h", 0.5, 0.5, 0.1079], ["Al", "2h", 0.5, 0.5, 0.3]], "relaxed_in": "r²SCAN", "starting_structure": "a calculated one from the Alexandria database"}, "values": {"unscreened_plasma_energy_of_free_electrons_eV": 5.58, "least_unscreened_plasma_energy_over_polarisations_eV": 3.93, "polarisation_of_plasmon_and_onset": "across c", "lowest_plasmon_eV": 21.92, "interband_onset_eV": null, "reflectance_percent": {"450 nm": 40, "550 nm": 43, "633 nm": 44, "650 nm": 43}, "permittivity_at_633_nm": {"ε1": 1.6, "ε2": 13}, "interband_ε2": {"0.5 eV": 53, "0.75 eV": 41, "1 eV": 17, "1.25 eV": 12, "1.5 eV": 8.6, "2 eV": 13, "3 eV": 11, "5 eV": 8.5}, "colour_CIELAB": {"L*": 72, "a*": 0, "b*": 4, "C*": 4}, "sunlight_absorbed_by_an_opaque_piece_percent": 42, "daylight_through_a_10_nm_film_percent": 35, "width_of_hyperbolic_range_eV": 0.0, "absorption_of_a_small_sphere_in_water_um2_per_um3": {"400 to 700 nm": 18, "700 to 1350 nm": 8.9}, "mean_interband_ε2_from_800_to_2500_nm": 25}, "ground_state": {"method": "r²SCAN", "program": "dft", "energy_above_hull_meV_per_atom": 72, "magnetic_order": "none"}, "notes_on_the_results": {"notes": ["The free electrons' plasma energy is 5.58 eV (6.2 across c and 3.9 along c). The plasmon is given for light polarised across c, where the crystal conducts best. That polarisation's ε₁ first rises through zero at 1.76 eV, but with an ε₂ of 9.7 that is too damped to count as a plasmon. The lowest zero that is sharp, or has little loss, is the plasmon at 21.92 eV.", "Up to 8 eV, the mean ε₂ of the transitions between bands has a local peak of 13 at 2.1 eV. For light polarised across c, the ε₂ of the transitions between bands is already over 1 at 0.3 eV, the lowest energy that is looked at, so no onset is given. A clear window, in which it stays under 1 just above the plasmon, is looked for only where the plasmon lies under 5 eV.", "Between 0.5 and 5 eV, a small sphere of it in water absorbs with its most prominent peak at 1.67 eV, where its cross-section for each volume is 18 μm² per μm³ and ε is −2.9 + 8.8i for the polarisation that absorbs most. By 5 eV that cross-section has risen further, to 51. The sphere's plasmon needs ε₁ near −3.5 and a small ε₂.", "From 7.07 eV to 7.62 eV, ε₁ is negative for one polarisation and positive for another, and that is the widest of several such stretches. But to count as hyperbolic it has to be larger in size than ε₂ in both, and no such range is 0.05 eV wide. Within that stretch it comes nearest at 7.40 eV, where ε is 1.6 + 6.6i across c and −1.2 + 6.6i along c."]}, "run_times": {"this_property": ["r²SCAN single point with independent-particle optics (10 atoms, 400 k-points, 110 bands, k·p interpolation between the k-points): 70 s on 4 vCPUs (AMD EPYC)."]}}